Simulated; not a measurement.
{"material": "amorphous Ga₅₂Zn₄₈ oxide", "family": "amorphous oxide semiconductors", "design": {"base": "Ga", "second": "Zn", "second_percent": 48, "third": null, "third_percent": 0, "fourth": null, "fourth_percent": 0}, "nominal_atomic_percent": {"Ga": 23.01, "O": 55.75, "Zn": 21.24}, "method": "One cell of this glass, which learned potentials quenched from the melt and DFT then relaxed. One cell's values scatter about the glass's. Springs kept the hot anions from pairing. So fast a quench leaves more disorder than a real glass has, and the composition may really crystallise or unmix. VASP then calculated the cells in r²SCAN+rVV10 at one k-point, without spin. A cell counts as relaxed if no force is over 0.15 eV/Å. A learned potential proposes how the ions follow a strain or a field, and directions in which it slides are pinned. That can leave one cell's modulus a fifth too high. The moduli are Voigt's averages, an upper bound. Neighbours are counted within 1.32 times the cation's usual distance to its three nearest anions, and their means are over the cations. The mean bond length averages each kind of bond's median. The formation energy is from the elements' crystals and molecules, whose runs had their own cutoff and k-meshes, with no correction. The electrons' responses are plain r²SCAN's. ε∞ is from our DFT code, by perturbation theory on a 3×3×3 mesh, with the cells as VASP had relaxed them. The ions' part of κ is VASP's, with Born charges from a finite field at one k-point. The spectrum is VASP's, of independent electrons on a 3×3×3 mesh, with the empty bands raised by HSE06's shift. Tauc's line is fitted where α is 30,000 to 200,000 per cm, and no gap is given where it ends well below the cells' lowest transitions. The index is at 633 nm, from our DFT code's ε∞, with that spectrum's dispersion.", "check_against_measurements": {"summary": "Against measurements on dense films and bulk glasses of oxides and oxynitrides, this method's mean error, and its root-mean-square error in a change, were: density 1% low and 5% (45 cases); Young's modulus 18% low and 21% (29 cases); index 1% high and 3% (34 cases); dielectric constant κ 3% low and 37% (76 cases); Tauc gap 13% low and 23% (31 cases, and 1 with no value). Over amorphous materials of all sorts, they were 1% high and 2% for 50 bond lengths, and 1% high and 13% for 53 coordination numbers. No formation energy or thermal conductivity was compared. Those cases had ε∞ from VASP's finite field at one k-point, so the index and κ with our DFT code's ε∞ haven't been compared with measurements.", "properties": {"density": {"bar": "met", "least_change_taken_as_resolved": "12%"}, "Young's modulus": {"bar": "missed, with an error in a change of 21% (23% among films), against a bar of 11% and 64% for predicting no change", "least_change_taken_as_resolved": "26%"}, "refractive index": {"bar": "missed, with an error in a change of 4.1% among films, against a bar of 3.5% and 19% for predicting no change", "least_change_taken_as_resolved": "7%"}, "dielectric constant κ": {"bar": "missed, with an error in a change of 37% (45% among films), against a bar of 15% and 90% for predicting no change", "least_change_taken_as_resolved": "57%"}, "mean bond length": {"bar": "missed, with an error in a change of 2.7% among films, against a bar of 2% and 22% for predicting no change", "least_change_taken_as_resolved": "4%"}, "mean coordination number": {"bar": "missed, with an error in a change of 13% (15% among films), against a bar of 10% and 69% for predicting no change", "least_change_taken_as_resolved": "17%"}}}, "atoms_in_the_cell": {"Ga": 24, "O": 57, "Zn": 21}, "density_g_per_cm3": 5.26, "youngs_modulus_gpa": 104.274, "mean_coordination": 4.4, "mean_bond_length_angstrom": 1.945, "formation_energy_ev_per_atom": -1.807, "static_dielectric_constant": 11.543, "refractive_index": 1.966, "bulk_modulus_gpa": 102.89, "shear_modulus_gpa": 39.169, "electronic_dielectric_constant": 3.724, "hse06_gap_between_levels_at_gamma_ev": 2.951, "failures": [], "structure_from_the_learned_potential": {"cubic_cell_side_angstrom": 10.799, "positions_angstrom": {"Ga": [[6.665, 9.689, 6.078], [0.26, 5.423, 9.557], [6.063, 8.244, 8.716], [7.141, 6.531, 6.135], [3.444, 3.504, 8.126], [2.317, 10.7, 4.491], [1.608, 6.675, 0.904], [4.648, 1.566, 5.952], [9.517, 4.167, 7.405], [8.245, 8.048, 3.655], [2.265, 0.639, 9.923], [3.463, 3.56, 3.296], [7.144, 1.685, 4.129], [8.898, 1.178, 6.535], [8.427, 4.759, 10.354], [0.362, 8.019, 5.571], [0.561, 2.864, 4.298], [3.376, 9.529, 1.626], [1.437, 4.774, 6.352], [3.671, 9.651, 7.343], [5.492, 5.204, 10.387], [4.51, 6.52, 2.464], [3.315, 6.406, 8.734], [10.327, 10.724, 0.322]], "O": [[6.482, 1.482, 9.665], [0.234, 5.23, 7.756], [5.489, 5.807, 6.166], [2.901, 5.857, 1.881], [4.876, 4.801, 3.23], [5.018, 6.902, 9.383], [4.861, 9.088, 5.965], [2.13, 10.34, 8.446], [1.538, 9.077, 4.575], [0.321, 6.753, 2.335], [8.357, 4.563, 1.371], [1.11, 1.219, 4.887], [10.38, 10.368, 2.065], [8.341, 5.304, 6.67], [1.86, 8.572, 1.32], [8.348, 7.807, 1.775], [1.992, 4.113, 4.334], [5.146, 9.877, 8.494], [7.992, 10.498, 7.331], [7.188, 3.556, 4.166], [0.722, 1.336, 10.609], [6.924, 4.669, 9.335], [1.183, 6.384, 5.383], [8.864, 1.196, 4.751], [3.61, 10.443, 3.243], [4.515, 2.619, 4.495], [6.258, 0.769, 5.521], [7.779, 6.373, 4.325], [4.986, 2.812, 7.291], [3.422, 2.026, 9.464], [6.91, 9.127, 4.299], [2.759, 2.762, 1.829], [10.779, 8.371, 7.29], [3.562, 10.705, 0.236], [8.339, 2.667, 7.424], [8.861, 0.887, 10.497], [9.488, 6.312, 10.22], [3.788, 7.237, 4.053], [3.079, 5.261, 7.265], [5.707, 3.453, 0.718], [3.019, 7.906, 7.546], [9.859, 8.453, 4.334], [7.23, 8.841, 10.074], [7.081, 8.065, 7.168], [10.54, 2.702, 2.687], [7.512, 1.251, 2.387], [10.413, 0.862, 7.625], [1.898, 3.032, 7.2], [0.894, 4.833, 0.349], [4.892, 8.444, 1.921], [3.821, 4.64, 9.69], [10.372, 3.818, 5.583], [3.237, 0.376, 6.2], [1.707, 6.858, 9.746], [9.705, 3.809, 9.377], [10.342, 9.334, 9.881], [5.893, 6.148, 1.145]], "Zn": [[1.928, 6.192, 3.637], [9.494, 6.001, 1.827], [3.839, 3.073, 0.324], [7.025, 1.926, 0.702], [8.702, 4.631, 4.792], [0.925, 3.138, 1.241], [5.541, 4.292, 5.065], [0.431, 8.778, 2.83], [7.588, 10.713, 9.342], [1.416, 1.198, 6.906], [6.603, 4.374, 2.283], [6.636, 2.968, 8.332], [3.922, 6.957, 5.958], [6.533, 8.035, 1.008], [1.272, 8.525, 8.719], [4.859, 8.994, 3.977], [9.735, 9.742, 7.946], [9.48, 1.049, 2.861], [4.867, 0.543, 9.761], [9.037, 8.12, 10.647], [10.003, 1.919, 9.265]]}}, "structure_relaxed_by_dft": {"cubic_cell_side_angstrom": 10.771, "positions_angstrom": {"Ga": [[6.648, 9.666, 6.067], [0.263, 5.399, 9.532], [6.05, 8.227, 8.69], [7.125, 6.524, 6.098], [3.431, 3.503, 8.101], [2.316, 10.676, 4.478], [1.605, 6.637, 0.905], [4.635, 1.557, 5.944], [9.496, 4.163, 7.376], [8.23, 8.042, 3.624], [2.251, 0.644, 9.895], [3.472, 3.538, 3.274], [7.098, 1.678, 4.115], [8.872, 1.179, 6.517], [8.399, 4.743, 10.336], [0.363, 7.987, 5.566], [0.559, 2.851, 4.274], [3.374, 9.508, 1.617], [1.436, 4.75, 6.323], [3.644, 9.621, 7.326], [5.475, 5.189, 10.377], [4.515, 6.504, 2.459], [3.301, 6.388, 8.716], [10.305, 10.704, 0.334]], "O": [[6.462, 1.503, 9.636], [0.244, 5.225, 7.729], [5.47, 5.8, 6.162], [2.92, 5.812, 1.856], [4.876, 4.792, 3.246], [5.0, 6.897, 9.379], [4.84, 9.053, 5.951], [2.106, 10.313, 8.42], [1.558, 9.041, 4.584], [0.329, 6.717, 2.35], [8.345, 4.523, 1.382], [1.082, 1.198, 4.873], [10.366, 10.335, 2.078], [8.337, 5.315, 6.639], [1.854, 8.544, 1.31], [8.347, 7.804, 1.75], [2.005, 4.088, 4.332], [5.131, 9.86, 8.467], [7.974, 10.474, 7.332], [7.168, 3.548, 4.172], [0.717, 1.36, 10.597], [6.903, 4.68, 9.3], [1.173, 6.354, 5.358], [8.827, 1.18, 4.73], [3.613, 10.436, 3.226], [4.535, 2.569, 4.452], [6.245, 0.754, 5.535], [7.755, 6.353, 4.275], [4.979, 2.838, 7.248], [3.414, 2.026, 9.424], [6.889, 9.11, 4.279], [2.741, 2.719, 1.824], [10.737, 8.325, 7.288], [3.553, 10.678, 0.222], [8.307, 2.672, 7.392], [8.831, 0.889, 10.486], [9.47, 6.297, 10.215], [3.768, 7.224, 4.036], [3.077, 5.245, 7.236], [5.681, 3.464, 0.724], [2.991, 7.88, 7.528], [9.831, 8.451, 4.338], [7.224, 8.83, 10.042], [7.078, 8.052, 7.145], [10.49, 2.696, 2.67], [7.469, 1.232, 2.373], [10.383, 0.86, 7.617], [1.882, 3.014, 7.18], [0.893, 4.803, 0.357], [4.887, 8.423, 1.909], [3.794, 4.634, 9.675], [10.344, 3.799, 5.564], [3.219, 0.378, 6.19], [1.699, 6.838, 9.73], [9.679, 3.802, 9.352], [10.336, 9.319, 9.853], [5.912, 6.138, 1.156]], "Zn": [[1.936, 6.161, 3.623], [9.469, 5.982, 1.823], [3.812, 3.072, 0.321], [7.007, 1.942, 0.699], [8.688, 4.623, 4.767], [0.908, 3.096, 1.22], [5.518, 4.264, 5.088], [0.445, 8.745, 2.832], [7.561, 10.703, 9.323], [1.405, 1.181, 6.892], [6.601, 4.365, 2.308], [6.62, 2.988, 8.298], [3.901, 6.944, 5.939], [6.525, 8.025, 0.989], [1.258, 8.499, 8.716], [4.85, 8.981, 3.964], [9.707, 9.711, 7.924], [9.444, 1.034, 2.864], [4.855, 0.558, 9.725], [9.031, 8.108, 10.615], [9.976, 1.922, 9.249]]}}, "run_times": ["r²SCAN response to a field in our DFT code, 4 runs (97 to 104 atoms): 24 to 28 s each on one H100."]}